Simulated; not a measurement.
{"formula": "Ba2Rh2Si", "space_group": "C2/c", "property": "orbital make-up of the electronic states", "method": {"name": "r²SCAN, with Löwdin's projections of the states", "program": "our DFT code", "known_error": "In our tests on 61 crystals, our DFT code and VASP agreed within 0.05 eV on a centre and 1 point on a share nine times in ten, but another choice of orbitals often changes a share by 10 to 60% of itself, and typically moves a centre by 0.1 eV, or by 0.3 for an early metal's d and 0.7 for a metal's p."}, "notes": ["Our DFT code projects the states on free atoms' orbitals, made orthogonal by Löwdin's method, and our own script averages over energy, so counts and shares are approximate.", "A shell's centre is the mean energy of the middle 80% of its filled states, over all its element's atoms, and its marks are the means around their 10% and 90% points. Its count includes its share of the bonds, so a formally empty shell has one too.", "Energies are from the Fermi level, and states are counted down to −12 eV, or −17 for Ba 5p and Si 3p. A shell may have gaps between its marks, so its centre is a mean and needn't be a level. Weight in a distant band can pull a mark far out, and the centre too.", "Densities of states are of both spins, and are converged to about 5%, except beside narrow peaks and in dips. Those at the Fermi level are averaged over about 0.1 eV, so beside a steep edge they take in its tail.", "The rest of the states lies in shells that aren't named, such as most elements' outer s, or in no orbital, as between the atoms. Most metals' empty p shells aren't projected on, so their neighbours' counts and shares take in part of that weight.", "The empty d shell of Ba is projected on for the shares, and not for the counts.", "The d shell of Ba is wide enough to take in part of the neighbours' states, so its weight at the Fermi level can be too high.", "These states are calculated without spin–orbit coupling, which would split Ba 5p."], "structure": {"cell": {"a": 10.818, "b": 6.237, "c": 7.564, "beta": 101.57}, "sites": [["Ba", "8f", 0.1506, 0.1202, 0.1484], ["Rh", "8f", 0.1129, 0.3838, 0.5111], ["Si", "4e", 0, 0.57, 0.25]], "relaxed_in": "r²SCAN", "starting_structure": "a calculated one from the Alexandria database"}, "values": {"filled_shells": {"Ba 5p": {"electrons_per_atom": 5.9, "centre_eV": -13.74, "lower_mark_eV": -14.3, "upper_mark_eV": -13.2}, "Rh 4d": {"electrons_per_atom": 8.7, "centre_eV": -2.14, "lower_mark_eV": -3.8, "upper_mark_eV": -1.1}, "Si 3p": {"electrons_per_atom": 3.0, "centre_eV": -3.13, "lower_mark_eV": -4.5, "upper_mark_eV": -0.4}}, "states_at_the_fermi_level_per_eV_per_atom": 0.62, "mean_states_per_eV_per_atom_in_ranges_from_the_fermi_level": {"−1.5 to 0 eV": 0.77, "−0.3 to 0 eV": 0.59, "0 to 0.3 eV": 0.55, "0 to 1.5 eV": 0.6}, "shares_at_the_fermi_level_percent": {"Rh 4d": 31, "Ba 5d": 30, "Si 3p": 21, "the rest": 19}, "states_at_the_fermi_level_per_eV_per_atom_of_its_element": {"Ba 5d": 0.46, "Rh 4d": 0.48, "Si 3p": 0.64}}, "ground_state": {"method": "r²SCAN", "program": "our DFT code", "energy_above_hull_meV_per_atom": 77, "magnetic_order": "none"}, "notes_on_the_results": {"notes": ["Within 1.5 eV of the Fermi level the density of states, per eV and atom and averaged over about 0.1 eV, is highest (1.38) at the lower end of that range. Within 1.5 eV of the Fermi level it is lowest (0.23) at +0.50 eV."]}, "run_times": {"this_property": ["Our DFT code, r²SCAN single point with density of states, 2 runs (10 atoms, 245 k-points, 1,521-point k-mesh for the density of states): 31 to 32 s each on 16 vCPUs (AMD EPYC).", "Of these, the runs added for the analysis of the shells (methods run: r²SCAN) used 8.3 vCPU-minutes.", "Of these, the runs added for the analysis of the Fermi level (methods run: r²SCAN) used 8.5 vCPU-minutes.", "A calculation may also rest on runs that weren't added for it."]}}